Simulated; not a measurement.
{"formula": "LiTaO3", "space_group": "R3c", "property": "relaxed structure and formation energy", "method": {"name": "r²SCAN", "program": "dft", "known_error": "On oxides and halides in our tests, it missed measured formation enthalpies by 0.07 eV per atom and volumes by 1% on average. Its competing phases and elements may have used one too. Put on one zero, their energies agreed within 0.13 meV per atom in nine of ten, but about one magnetic run in fifty ended in another state."}, "notes": ["A learned potential took the relaxation's first steps, and DFT finished it. No distortion of lower symmetry was looked for, except any that an order of spins or orbitals brings, so the crystal may be unstable against one.", "The values with spin–orbit coupling rest on a further run, with no atom moved. All the others leave it out.", "The hull is built from a list of measured and predicted phases of these elements, in the same method. Most of those were relaxed by a learned potential and then loosely by DFT, which in a few left the potential's cell as it was.", "In our tests the cohesive energies of 22 transition metals missed by 0.4 eV per atom on average, and a compound carries its elements' errors in proportion.", "The formation energy is relative to bcc Li, bcc Ta and O₂ molecules.", "In a wide-gap oxide of Ti, V, Nb, Ta, Mo or W, the gap in r²SCAN is typically 0 to 15% below the measured edge of absorption, by our tests.", "With spin–orbit coupling a gap in r²SCAN is usually too narrow, so it needn't be nearer the real one than the gap without."], "structure": {"cell": {"a": 5.136, "c": 13.8}, "sites": [["Li", "6a", 0, 0, 0], ["Ta", "6a", 0, 0, 0.2168], ["O", "18b", 0.0471, 0.3437, 0.2856]], "relaxed_in": "r²SCAN", "before_relaxation": {"source": "a measured one from the Crystallography Open Database", "space_group": "R3c", "cell": {"a": 5.154, "c": 13.783}, "sites": [["Li", "6a", 0, 0, 0], ["Ta", "6a", 0, 0, 0.2201], ["O", "18b", 0.0495, 0.3434, 0.289]]}}, "values": {"formation_energy_eV_per_atom": -2.946, "energy_above_hull_meV_per_atom": 0, "cohesive_energy_eV_per_atom": 6.56, "band_gap_eV": 4.36, "gap_is_direct": false, "least_direct_gap_eV": 4.39, "density_g_per_cm3": 7.45, "volume_Å3_per_atom": 10.51, "magnetic_order": "none", "formation_energy_with_spin_orbit_eV_per_atom": -2.943, "band_gap_with_spin_orbit_eV": 4.23, "least_direct_gap_with_spin_orbit_eV": 4.26, "dimensions_of_bonding": 3, "is_polar": true, "nearest_neighbours_Å": {"Ta–O": 1.91, "Li–O": 2.04}, "neighbours": {"Li": "6 O (3 at 2.04 and 3 at 2.27 Å) [LiO₆ octahedron, uneven bonds, angles 74 to 110°]", "Ta": "6 O (3 at 1.91 and 3 at 2.07 Å) [TaO₆ octahedron, angles 82 to 97°]", "O": "2 Ta at 1.91 and 2.07 Å and 2 Li at 2.04 and 2.27 Å"}, "shortest_distances_of_other_pairs_Å": {"Li–Ta": 2.99, "Li–Li": 3.75, "Ta–Ta": 3.75}, "lowest_mixture_of_other_formulas": [{"formula": "LiTa3O8", "space_group": "C2/c", "share_of_atoms": 0.6, "formation_energy_eV_per_atom": -3.04, "structure_is_from": "the Materials Project"}, {"formula": "Li3TaO4", "space_group": "C2/c", "share_of_atoms": 0.4, "formation_energy_eV_per_atom": -2.71, "structure_is_from": "the Materials Project"}], "energy_above_that_mixture_meV_per_atom": -38}, "measured": ["Measured at 293 K: a = 5.154 Å and c = 13.783 Å (Hsu et al., Acta Crystallographica B, 1997; COD 2101846). The relaxed volume is 0.6% smaller. In the measured cell, the relaxed fractional coordinates put every atom within 0.04 Å of its measured place.", "The measured enthalpy of formation is −2.935 eV per atom, at 298 K, by oxide melt solution calorimetry, taken here to be of the form with space group R3c (Sahu et al., Journal of Materials Chemistry C, 2015).", "The measured heat capacity is 20.1 ± 1.7 J/(K·mol of atoms), by heating with light pulses (quoted by Friedrich et al., Physica Status Solidi B, 2016).", "The measured static permittivity is 41.7, in the basal plane, at constant strain, at about 296 K, from the permittivity at constant stress, on a single crystal (Kushibiki et al., Journal of Applied Physics, 2002).", "The measured refractive index is 2.111, for light of 2,000 nm polarised along c, by minimum deviation in a prism, on a single crystal (Bond, Journal of Applied Physics, 1965).", "The measured refractive index is 2.107, for light of 2,000 nm polarised in the basal plane, by minimum deviation in a prism, on a single crystal (Bond, Journal of Applied Physics, 1965).", "The measured spontaneous polarisation is 50 μC/cm², along c (quoted by Li et al., Scientific Reports, 2016).", "The measured elastic constants are C₁₁ = 233.3 GPa, C₁₂ = 46.5 GPa, C₁₃ = 83.6 GPa, C₃₃ = 276.1 GPa and C₄₄ = 95.2 GPa, at constant electric field, at about 296 K, from ultrasonic velocities, on a single crystal (Kushibiki et al., Journal of Applied Physics, 2002).", "A measured enthalpy of formation is usually for about 298 K, and from the elements in their standard states. It includes zero-point motion and the heat that the compound and its elements take up from 0 K, which a calculated formation energy leaves out.", "Measured: band gap 4.7 eV.", "Measured: density 7.454 g/cm³ (R3c).", "Measured: density 7.45 g/cm³ (3m, single crystal).", "Measured: density 7.454 g/cm³ (trigonal, 298 K, X-ray density).", "Measured: formation enthalpy -1419.2 kJ/mol (hexagonal, 298 K).", "Measured: formation enthalpy -1416 kJ/mol (rhombohedral, powder, 298 K, oxide melt solution calorimetry with thermochemical cycle).", "Measured: smallest direct gap 4.9 eV (298 K).", "Measured: volume 10.57 Å³/atom (293 K, diffraction).", "Measured: volume 10.56 Å³/atom (diffraction)."], "notes_on_the_results": {"notes": ["Through its 6 O, Li shares a face with 1 Ta, edges with 3 Ta, and corners with 6 Li (Li–O–Li 121°) and 3 Ta. Through its 6 O, Ta shares a face with 1 Li, edges with 3 Li, and corners with 3 Li and 6 Ta (Ta–O–Ta 141°).", "Learned potentials relaxed some other structures of this formula and put them higher, and DFT didn't calculate them, so one may still be lower. The nearest are in space groups Cmcm, C2/m and P4/mbm, and are estimated to lie about 55, 65 and 105 meV per atom higher.", "The relaxed crystal is itself among the listed phases, one from the Materials Project, and the Materials Project or the COD lists a sample in its space group.", "No moments survive from a start with parallel spins.", "The band gap is indirect, from a point near k = (0.01, 0.03, 0.47) to Γ. At their nearest, the two edges' k-points lie 0.22 Å⁻¹ apart. The least direct gap lies at Γ. Here k is in the reciprocal axes of the conventional cell."]}, "run_times": {"relaxation_and_ground_state": ["r²SCAN single point, 3 runs (10 atoms): from 5 s (432 k-points) to 7 s (108 k-points, spin-polarised) on 4 vCPUs (Intel Xeon), summing to 17 s.", "r²SCAN relaxation (10 atoms, 108 k-points, 5 steps): 4 s on 4 vCPUs (AMD EPYC 9R45).", "r²SCAN single point with band energies, 3 runs (10 atoms, 108 k-points): from 7 s (bands at 10 k-points) to 17 s (bands at 66 k-points) on 4 vCPUs (Intel Xeon), summing to 31 s.", "r²SCAN+SOC single point with band energies (10 atoms, 4×4×4 k-mesh, bands at 9 k-points): 11 s on 4 vCPUs (Intel Xeon).", "r²SCAN+SOC single point with band energies (10 atoms, 4×4×4 k-mesh, with a search for the band edges over many further k-points): 6 s on 16 vCPUs (AMD EPYC).", "Together these used 5.8 vCPU-minutes."]}}